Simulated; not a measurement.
{"formula": "YAuGe", "space_group": "P6_3mc", "property": "relaxed structure and ground state", "method": {"name": "vdW-DF-cx", "program": "VASP 6.6.1", "in_general": "The crystal is relaxed with density functional theory in VASP, a plane-wave PAW code, using vdW-DF-cx, a nonlocal van der Waals functional, with spin. DFT starts from a learned potential's guess (PET-MAD or PET-OMat) where that lies near the starting structure, and from the starting structure too where the guess goes far. A few collinear magnetic orders are tried wherever a moment survives, and the relaxation keeps the starting symmetry unless such an order lowers it. All this is at 0 K, for perfectly ordered crystals, without zero-point energy, spin–orbit coupling or a Hubbard U. VASP gives the energies, forces and stresses, and our own optimiser moves the atoms and the cell, with the stress corrected for the finite cutoff."}, "values": {"volume_Å3_per_atom": 20.4, "density_g_per_cm3": 9.73, "formation_energy_eV_per_atom": -0.904, "band_gap_eV": 0.0, "magnetic_order": "none"}, "structure": {"cell": {"a": 4.422, "c": 7.228}, "sites": [["Y", "2a", 0, 0, 0], ["Au", "2b", "1/3", "2/3", 0.2152], ["Ge", "2b", "1/3", "2/3", 0.7918]], "relaxed_in": "vdW-DF-cx", "starting_structure": "a measured one from the Crystallography Open Database", "before_relaxation": {"space_group": "P6_3mc", "cell": {"a": 4.41, "c": 7.309}, "sites": [["Y", "2a", 0, 0, 0], ["Au", "2b", "1/3", "2/3", 0.2159], ["Ge", "2b", "1/3", "2/3", 0.7909]]}}, "measured": ["Measured at an unlisted temperature: a = 4.410 Å and c = 7.309 Å (Schnelle et al., Journal of Physics Condensed Matter, 1997; COD 1510171). The relaxed volume is 0.6% smaller. In the measured cell, the relaxed fractional coordinates put every atom within 0.01 Å of its measured place."], "notes_on_the_results": {"notes": ["Relaxed YAuGe: space group P6_3mc, 6 atoms in the primitive cell, 20.40 Å³ per atom, 9.73 g/cm³", "Neighbours: Y has 6 Ge (3 at 2.96 and 3 at 3.31 Å), 6 Au (3 at 2.99 and 3 at 3.28 Å) and 2 Y at 3.61 Å. Au has 4 Ge (3 at 2.61 and 1 at 3.06 Å) and 6 Y (3 at 2.99 and 3 at 3.28 Å). Ge has 4 Au (3 at 2.61 and 1 at 3.06 Å) and 6 Y (3 at 2.96 and 3 at 3.31 Å).", "Formation energy: −0.904 eV per atom, from hcp Y (space group P6_3/mmc), fcc Au (space group Fm-3m) and Ge (space group Fd-3m).", "Magnetism: no moments. No lower state came from starting with parallel spins.", "Band gap (vdW-DF-cx): none, as the valence and conduction bands overlap, by at least 0.50 eV. The density of states at the Fermi level, averaged over about 0.1 eV, is 0.15 per eV per atom."]}, "run_times": {"this_calculation": ["VASP, vdW-DF-cx single point, 4 runs (6 atoms): from 37 s (245 k-points, light settings) to 3.6 min (245 k-points, spin-polarised, light settings) on 16 vCPUs (Intel Xeon), summing to 7.7 min.", "The learned potential PET-OMat, finite-difference Hessian to precondition DFT's relaxation (6 atoms): 9 s on 4 vCPUs (Intel Xeon).", "VASP, vdW-DF-cx relaxation (6 atoms, 196 k-points, 4 steps): 5.7 min on 16 vCPUs (Intel Xeon).", "VASP, vdW-DF-cx single point with band energies (6 atoms, 486 k-points, bands at 408 k-points): 3.8 min on 16 vCPUs (AMD EPYC).", "Together these used 4.6 vCPU-hours."]}}